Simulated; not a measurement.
{"formula": "NbV4W5", "space_group": "P4/mmm", "property": "relaxed structure and formation energy", "method": {"name": "r²SCAN", "program": "our DFT code", "known_error": "On alloys and other crystals with few anions or none in our tests, it missed measured formation enthalpies by 0.05 eV per atom and volumes by 1.5% on average. Its competing phases and elements may have used any of our builds. Put on one zero, their energies agreed within 0.13 meV per atom in nine of ten, but about one magnetic run in fifty ended in another state."}, "notes": ["A learned potential took the relaxation's first steps, and DFT finished it. No distortion of lower symmetry was looked for, except any that an order of spins or orbitals brings, so the crystal may be unstable against one.", "The values with spin–orbit coupling rest on a further run, with no atom moved. All the others leave it out. In our tests on six compounds, our DFT code and VASP differed by 0.01 eV per atom on average in the coupling's effect on the formation energy.", "The hull is built from a list of measured and predicted phases of these elements, in the same method. Most of those were relaxed by a learned potential and then loosely by DFT, which in a few left the potential's cell as it was.", "In our tests the cohesive energies of 22 transition metals missed by 0.4 eV per atom on average, and a compound carries its elements' errors in proportion.", "The states at the Fermi level are averaged over about 0.1 eV.", "A label such as V1 counts that element's sites, in the structure's order.", "The formation energy is relative to bcc Nb, bcc V and bcc W.", "Our list of phases has no other structure of this formula, so none was compared."], "structure": {"cell": {"a": 3.102, "c": 15.493}, "sites": [["Nb", "1a", 0, 0, 0], ["V", "2g", 0, 0, 0.2052], ["V", "2g", 0, 0, 0.402], ["W", "1d", 0.5, 0.5, 0.5], ["W", "2h", 0.5, 0.5, 0.1083], ["W", "2h", 0.5, 0.5, 0.3043]], "relaxed_in": "r²SCAN", "before_relaxation": {"source": "a calculated one from the Alexandria database", "space_group": "P4/mmm", "cell": {"a": 3.118, "c": 15.614}, "sites": [["Nb", "1a", 0, 0, 0], ["V", "2g", 0, 0, 0.2054], ["V", "2g", 0, 0, 0.4021], ["W", "1d", 0.5, 0.5, 0.5], ["W", "2h", 0.5, 0.5, 0.1084], ["W", "2h", 0.5, 0.5, 0.3043]]}}, "values": {"formation_energy_eV_per_atom": -0.05, "energy_above_hull_meV_per_atom": 43, "cohesive_energy_eV_per_atom": 6.55, "band_gap_eV": 0.0, "states_at_fermi_level_per_eV_per_atom": 0.78, "unenhanced_sommerfeld_coefficient_mJ_per_K2_per_mol_of_atoms": 1.84, "density_g_per_cm3": 13.55, "volume_Å3_per_atom": 14.9, "magnetic_order": "none", "formation_energy_with_spin_orbit_eV_per_atom": -0.038, "band_gap_with_spin_orbit_eV": 0.0, "states_at_fermi_level_with_spin_orbit_per_eV_per_atom": 0.79, "dimensions_of_bonding": 3, "is_polar": false, "nearest_neighbours_Å": {"V–W": 2.66, "Nb–W": 2.76}, "neighbours": {"Nb": "8 W at 2.76 Å, 4 Nb at 3.10 Å and 2 V at 3.18 Å", "V1": "8 W (4 at 2.66 and 4 at 2.68 Å), 5 V (1 at 3.05 and 4 at 3.10 Å) and 1 Nb at 3.18 Å", "V2": "8 W (4 at 2.66 and 4 at 2.67 Å) and 6 V (1 at 3.04, 1 at 3.05 and 4 at 3.10 Å)", "W1": "8 V at 2.67 Å and 6 W (2 at 3.03 and 4 at 3.10 Å)", "W2": "4 V at 2.66 Å, 4 Nb at 2.76 Å and 6 W (1 at 3.04, 4 at 3.10 and 1 at 3.35 Å)", "W3": "8 V (4 at 2.66 and 4 at 2.68 Å) and 6 W (1 at 3.03, 1 at 3.04 and 4 at 3.10 Å)"}, "lowest_mixture_of_other_formulas": [{"formula": "VW2", "space_group": "I4/mmm", "share_of_atoms": 0.55, "formation_energy_eV_per_atom": -0.096, "structure_is_from": "OQMD"}, {"formula": "Nb2V3W", "space_group": "R-3m", "share_of_atoms": 0.3, "formation_energy_eV_per_atom": -0.089, "structure_is_from": "Alexandria"}, {"formula": "V4W5", "space_group": "C2/m", "share_of_atoms": 0.15, "formation_energy_eV_per_atom": -0.09, "structure_is_from": "OQMD"}], "energy_above_that_mixture_meV_per_atom": 43}, "notes_on_the_results": {"notes": ["No lower state came from starting with parallel or opposed spins."]}, "run_times": {"relaxation_and_ground_state": ["The learned potential PET-OMat, first guess at the structure, which DFT may not use (10 atoms): 9 s on 4 vCPUs (AMD EPYC).", "Our DFT code, r²SCAN single point, 9 runs (10 atoms): from 10 s (256 k-points, light settings) to 24 s (256 k-points, spin-polarised, light settings) on 4 vCPUs (AMD EPYC), summing to 2.6 min.", "Our DFT code, r²SCAN single point, 2 runs (20 atoms, 128 k-points, spin-polarised, light settings): 11 to 14 s each on 16 vCPUs (AMD EPYC).", "Our DFT code, r²SCAN relaxation, 2 runs (10 atoms, 4 steps): 8 s (288 k-points) and 9 s (576 k-points) on 16 vCPUs (AMD EPYC).", "Our DFT code, r²SCAN single point with band energies (10 atoms, 324 k-points, bands at 162 k-points): 9 s on 16 vCPUs (AMD EPYC).", "Our DFT code, r²SCAN single point with density of states (10 atoms, 162 k-points, 1,296-point k-mesh for the density of states): 22 s on 4 vCPUs (AMD EPYC).", "Our DFT code, r²SCAN+SOC single point with density of states (10 atoms, 162 k-points, 1,296-point k-mesh for the density of states): 21 s on 16 vCPUs (AMD EPYC).", "Together these used 32 vCPU-minutes."]}}